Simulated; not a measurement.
{"formula": "ScGaS2", "space_group": "P6_3/mmc", "property": "spin–orbit splittings at the band edges", "method": {"name": "r²SCAN with spin–orbit coupling", "program": "dft", "known_error": "In our tests on 11 semiconductors with no atom heavier than tellurium, r²SCAN's split-off energies were typically 5% under the measured ones (in Carrier and Wei, arXiv:cond-mat/0403409), while its gaps are usually too narrow, and its spin splittings have had only one test against measurement (Sakano et al., arXiv:1205.3005)."}, "notes": ["The bands, and so the gap, were made self-consistent with spin–orbit coupling, with no atom moved.", "The crystal has an inversion, which with time reversal keeps every level twofold, so no band's spins are split."], "structure": {"cell": {"a": 3.716, "c": 14.054}, "sites": [["Sc", "2a", 0, 0, 0], ["Ga", "2c", "1/3", "2/3", 0.25], ["S", "4f", "1/3", "2/3", 0.6034]], "relaxed_in": "r²SCAN", "starting_structure": "a calculated one from the Alexandria database"}, "values": {"r²SCAN_gap_without_the_coupling_eV": 0.61, "r²SCAN_gap_with_the_coupling_eV": 0.61, "valence_top_at": "Γ", "conduction_bottom_at": "M", "valence_spin_splitting_meV": 0, "valence_spin_splitting_coefficient_α_eV_Å": 0, "conduction_spin_splitting_meV": 0, "conduction_spin_splitting_coefficient_α_eV_Å": 0}, "ground_state": {"method": "r²SCAN", "program": "dft", "energy_above_hull_meV_per_atom": 162, "magnetic_order": "none"}, "notes_on_the_results": {"notes": ["Without the coupling, neither edge is a threefold level that lies clear of the other bands, so no split-off energy is given.", "The remaining notes are on the crystal's structure and ground state.", "At its size, the gap in r²SCAN is typically 20 to 40% too narrow, by our tests, and can be under half the real one."]}, "run_times": {"this_property": ["r²SCAN+SOC single point with band energies (8 atoms, 98 k-points, with a search for the band edges over many further k-points): 6 s on 16 vCPUs (AMD EPYC)."]}}